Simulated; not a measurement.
{"formula": "ZnTe", "space_group": "P6_3mc", "property": "surface energy and band edges", "of": {"face": "(1 1 -2 0)", "termination": "ZnTe, with ZnTe at 2.14 Å beneath it as cut"}, "method": {"name": "r²SCAN+rVV10 on a slab, with HSE06 for the band edges that are marked so", "program": "dft", "known_error": "In our tests on ten faces, ionisation energies were on average 0.4 eV off in HSE06 and 0.8 in r²SCAN, and up to 1.1 and 1.7 too low (MgO), and seven faces' affinities 0.3 and 0.4 eV off on average, and up to 0.9 and 1.2; the surface energy is untested."}, "notes": ["The cut breaks 7.6 Zn–Te (2.63 Å) bonds per nm², for the two new faces together.", "The slab is bare and stoichiometric. A learned potential (PET-OMat) chose its cut and starting positions, from which r²SCAN+rVV10 relaxed it, with its middle held. A reconstruction may have been missed.", "The remaining notes are on the crystal's structure and ground state.", "A real form can lie above another if it is made at high pressure or temperature. DFT can also misrank two forms, as r²SCAN puts rutile above anatase, and hcp Co above bcc.", "The gap in r²SCAN+rVV10 is typically 20 to 30% too narrow, by our tests.", "With spin–orbit coupling a gap in r²SCAN+rVV10 is usually too narrow, so it needn't be nearer the real one than the gap without."], "values": {"surface_energy_J_per_m2": 0.4, "ionisation_energy_eV": 5.27, "electron_affinity_eV": 3.39, "ionisation_energy_hse06_eV": 5.53, "electron_affinity_hse06_eV": 3.18, "gap_at_face_eV": 1.88, "tensile_surface_stress_averaged_over_directions_N_per_m": 0.3, "outer_atoms_move_out_from_slab_middle_A": {"Zn": -0.54, "Te": 0.18}}, "measured": ["Measured on ZnTe (cubic, F-43m): electron affinity 3.53 eV (298 K).", "Measured on ZnTe (zincblende, F-43m): electron affinity 3.53 eV (300 K).", "Measured on ZnTe (cubic): ionisation energy 5.76 eV (298 K, photoelectric threshold).", "Measured on ZnTe (phase not stated): ionisation energy 5.76 eV (photothreshold).", "Measured on ZnTe (F-43m): surface energy 0.56 J/m² ((110) face, fracture energy, fracture experiments)."], "structure": {"cell": {"a": 4.288, "c": 7.065}, "sites": [["Zn", "2b", "1/3", "2/3", 0], ["Te", "2b", "1/3", "2/3", 0.3732]], "relaxed_in": "r²SCAN+rVV10", "starting_structure": "a measured one from the Crystallography Open Database", "slab": {"atoms": 40, "thickness_A": 21.4, "surface_cell": {"a": 7.07, "b": 7.43, "gamma": 90.0}}}, "ground_state": {"method": "r²SCAN+rVV10", "program": "dft", "energy_above_hull_meV_per_atom": 6, "magnetic_order": "none"}, "notes_on_the_results": {"notes": ["The values leave out spin–orbit coupling, which takes the crystal's gap from 1.88 to 1.60 eV, and can move both band edges.", "The remaining notes are on the crystal's structure and ground state.", "The crystal lies 6 meV per atom above another structure of this formula, a measured one (COD 1540181) in space group F-43m."]}, "run_times": {"this_property": ["The learned potential PET-OMat, first guess at the structure, which DFT may not use (4 atoms): 10 s on 4 vCPUs (AMD EPYC).", "The learned potential PET-OMat, screening and relaxations of candidate slabs, 3 runs (at most 128 atoms): from 19 s (1 face) to 98 s (12 faces) on 16 vCPUs, summing to 2.9 min.", "r²SCAN+rVV10 relaxation in a fixed cell, 6 runs (cell with vacuum): from 15 s (16 atoms, 12 k-points, 5 steps) to 39 s (48 atoms, 6 k-points, 4 steps) on 16 vCPUs (AMD EPYC), summing to 2.6 min.", "r²SCAN+rVV10 single point, 9 runs: from 7 s (4 atoms, 108 k-points) to 52 s (28 atoms, 9 k-points, cell with vacuum) on 4 vCPUs (AMD EPYC), summing to 3.7 min.", "r²SCAN+rVV10 single point, 3 runs (cell with vacuum): from 17 s (32 atoms, 6 k-points) to 33 s (48 atoms, 6 k-points) on 16 vCPUs (AMD EPYC), summing to 72 s.", "r²SCAN+rVV10 single point with band energies, 3 runs (cell with vacuum): from 42 s (24 atoms, 15 k-points, bands at 26 k-points) to 88 s (48 atoms, 6 k-points, bands at 14 k-points) on 16 vCPUs (AMD EPYC), summing to 3.0 min.", "r²SCAN+rVV10 single point with band energies, 2 runs (4 atoms, bands at 1 k-point): 6 s (75 k-points) and 7 s (108 k-points) on 4 vCPUs (AMD EPYC).", "HSE06 single point with band energies (4 atoms, 108 k-points, bands at 2 k-points): 11 s on 16 vCPUs (AMD EPYC).", "HSE06 single point, 3 runs (cell with vacuum): from 1.7 min (16 atoms, 6 k-points) to 60 min (32 atoms, 4 k-points) on 16 vCPUs (AMD EPYC), summing to 72 min.", "Together these used 22 vCPU-hours.", "These runs were for 3 cuts of its faces together."]}}